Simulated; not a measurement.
{"series": "on α-cristobalite SiO₂(101) with 4.9 single silanols per nm²: first SiMe₂(NMe₂)₂ binds at O–H and loses NMe₂ as HNMe₂; and in this step HY replaces the grafted group's NMe₂ with Y, releasing HNMe₂", "what_changes": "the molecule HY", "about": "These values are gathered from the members' own records, and the series may have further members that aren't given here. A pair of members is compared in the methods that have both. The methods disagree on it if two put it in opposite orders, each by more than any stated margin, and it's otherwise too close to tell if one is within that margin. Signs are counted likewise. A percentage is null where the mean size is within the margin. Agreement between methods doesn't show that they're right.", "quantities": [{"quantity": "the barrier from the lowest earlier minimum on the surface to the saddle, in eV", "methods_and_checks": ["Plane-wave PAW DFT on slabs in the DFT code, with no zero-point terms. A learned potential proposed the structures, r²SCAN+rVV10 converged them, and any other method is a single point on those. This sort of step missed our check against measurements. Against 4 measured apparent activation energies, of silanes with silica's OH and of water with Al–CH₃, with zero-point terms added, r²SCAN+rVV10 was off by 0.27 eV on average (31% of their mean size), and too low in 2. On the same structures the error was 0.26 eV (30%) in HSE06-D3(BJ), 0.28 eV (33%) in rev-vdW-DF2, 0.48 eV (56%) in RPBE. Of 5 differences over 0.3 eV between those cases, r²SCAN+rVV10 had the right sign in 3, and was off by 0.45 eV (55%) on average. One reference was measured in supercritical CO₂, and one is our slope through two measured rates. No barrier of a metal precursor, or on a nitride, was checked. As a rough test of energies, one molecule's ligand exchanges in r²SCAN+rVV10 released this share of a whole cycle's measured heat, which includes the film's condensation: 72% for Al₂O₃. RPBE has no dispersion term, so can put a state that dispersion binds, as it does a large adsorbed molecule, far too high. The methods' agreement is therefore also counted without it. A value “on a cluster” is a hybrid's on the slab, corrected to the named method on a cluster that is cut from it, and so isn't independent of that hybrid's."], "members": [{"member": "HCOOH", "note": "Its value was withheld."}, {"member": "H₂", "note": "Its value was withheld."}, {"member": "H₂O", "note": "Its own record lists a doubt.", "r²SCAN+rVV10": 0.89, "CCSD(T) on a cluster": 1.0, "HSE06-D3(BJ)": 1.04, "rev-vdW-DF2": 0.9, "RPBE": 1.06, "ωB97M-V": 0.96}, {"member": "H₂O₂", "note": "Its value was withheld."}, {"member": "MeOH", "note": "Its own record lists a doubt.", "r²SCAN+rVV10": 1.19, "CCSD(T) on a cluster": 1.23, "HSE06-D3(BJ)": 1.39, "rev-vdW-DF2": 1.23, "RPBE": 1.61, "ωB97M-V": 1.21}, {"member": "N₂H₄", "note": "Its own record lists a doubt.", "r²SCAN+rVV10": 1.29, "CCSD(T) on a cluster": 1.28, "HSE06-D3(BJ)": 1.43, "rev-vdW-DF2": 1.32, "RPBE": 1.56, "ωB97M-V": 1.31}, {"member": "iPrOH", "note": "Its own record lists a doubt.", "r²SCAN+rVV10": 1.39, "CCSD(T) on a cluster": 1.41, "HSE06-D3(BJ)": 1.56, "rev-vdW-DF2": 1.34, "RPBE": 1.67, "ωB97M-V": 1.37}], "agreement": {"margin": 0.03, "all methods but CCSD(T) on a cluster and RPBE": {"on_each_member's_sign": {"agree": 4, "disagree": 0}, "on_each_pair's_order": {"agree": 5, "disagree": 0, "too_close_to_tell": 1}}, "all methods": {"on_each_member's_sign": {"agree": 4, "disagree": 0}, "on_each_pair's_order": {"agree": 4, "disagree": 1, "too_close_to_tell": 1}}, "HSE06-D3(BJ) against r²SCAN+rVV10": {"on_each_member's_sign": {"agree": 4, "disagree": 0}, "on_each_pair's_order": {"agree": 6, "disagree": 0}, "mean_difference": 0.165, "mean_absolute_difference_as_percent_of_the_mean_size": 13.9, "mean_absolute_difference_in_changes_between_members_as_percent_of_their_mean_size": 12.5}, "rev-vdW-DF2 against r²SCAN+rVV10": {"on_each_member's_sign": {"agree": 4, "disagree": 0}, "on_each_pair's_order": {"agree": 5, "disagree": 0, "too_close_to_tell": 1}, "mean_difference": 0.0075, "mean_absolute_difference_as_percent_of_the_mean_size": 2.7, "mean_absolute_difference_in_changes_between_members_as_percent_of_their_mean_size": 18.1}, "ωB97M-V against r²SCAN+rVV10": {"on_each_member's_sign": {"agree": 4, "disagree": 0}, "on_each_pair's_order": {"agree": 6, "disagree": 0}, "mean_difference": 0.0225, "mean_absolute_difference_as_percent_of_the_mean_size": 2.7, "mean_absolute_difference_in_changes_between_members_as_percent_of_their_mean_size": 16.9}, "CCSD(T) on a cluster against r²SCAN+rVV10": {"on_each_member's_sign": {"agree": 4, "disagree": 0}, "on_each_pair's_order": {"agree": 6, "disagree": 0}, "mean_difference": 0.04, "mean_absolute_difference_as_percent_of_the_mean_size": 3.8, "mean_absolute_difference_in_changes_between_members_as_percent_of_their_mean_size": 23.8}, "RPBE against r²SCAN+rVV10": {"on_each_member's_sign": {"agree": 4, "disagree": 0}, "on_each_pair's_order": {"agree": 5, "disagree": 1}, "mean_difference": 0.285, "mean_absolute_difference_as_percent_of_the_mean_size": 23.9, "mean_absolute_difference_in_changes_between_members_as_percent_of_their_mean_size": 47.5}}}, {"quantity": "the largest rise on the whole way from the reactants to the products, any desorption included, in eV", "methods_and_checks": ["Plane-wave PAW DFT on slabs in the DFT code, with no zero-point terms. A learned potential proposed the structures, r²SCAN+rVV10 converged them, and any other method is a single point on those. This sort of step missed our check against measurements. Against 4 measured apparent activation energies, of silanes with silica's OH and of water with Al–CH₃, with zero-point terms added, r²SCAN+rVV10 was off by 0.27 eV on average (31% of their mean size), and too low in 2. On the same structures the error was 0.26 eV (30%) in HSE06-D3(BJ), 0.28 eV (33%) in rev-vdW-DF2, 0.48 eV (56%) in RPBE. Of 5 differences over 0.3 eV between those cases, r²SCAN+rVV10 had the right sign in 3, and was off by 0.45 eV (55%) on average. One reference was measured in supercritical CO₂, and one is our slope through two measured rates. No barrier of a metal precursor, or on a nitride, was checked. As a rough test of energies, one molecule's ligand exchanges in r²SCAN+rVV10 released this share of a whole cycle's measured heat, which includes the film's condensation: 72% for Al₂O₃. RPBE has no dispersion term, so can put a state that dispersion binds, as it does a large adsorbed molecule, far too high. The methods' agreement is therefore also counted without it. A value “on a cluster” is a hybrid's on the slab, corrected to the named method on a cluster that is cut from it, and so isn't independent of that hybrid's."], "members": [{"member": "HCOOH", "note": "Its value was withheld."}, {"member": "H₂", "note": "Its value was withheld."}, {"member": "H₂O", "note": "Its own record lists a doubt.", "r²SCAN+rVV10": 0.89, "CCSD(T) on a cluster": 1.0, "HSE06-D3(BJ)": 1.04, "rev-vdW-DF2": 0.9, "RPBE": 1.06, "ωB97M-V": 0.96}, {"member": "H₂O₂", "note": "Its own record lists a doubt.", "r²SCAN+rVV10": 1.02, "rev-vdW-DF2": 1.01, "ωB97M-V": 0.9}, {"member": "MeOH", "note": "Its own record lists a doubt.", "r²SCAN+rVV10": 1.19, "CCSD(T) on a cluster": 1.23, "HSE06-D3(BJ)": 1.39, "rev-vdW-DF2": 1.23, "RPBE": 1.61, "ωB97M-V": 1.21}, {"member": "N₂H₄", "note": "Its own record lists a doubt.", "r²SCAN+rVV10": 1.29, "CCSD(T) on a cluster": 1.28, "HSE06-D3(BJ)": 1.43, "rev-vdW-DF2": 1.32, "RPBE": 1.56, "ωB97M-V": 1.31}, {"member": "iPrOH", "note": "Its own record lists a doubt.", "r²SCAN+rVV10": 1.39, "CCSD(T) on a cluster": 1.41, "HSE06-D3(BJ)": 1.56, "rev-vdW-DF2": 1.34, "RPBE": 1.67, "ωB97M-V": 1.37}], "agreement": {"margin": 0.03, "all methods but CCSD(T) on a cluster and RPBE": {"on_each_member's_sign": {"agree": 5, "disagree": 0}, "on_each_pair's_order": {"agree": 8, "disagree": 1, "too_close_to_tell": 1}}, "all methods": {"on_each_member's_sign": {"agree": 5, "disagree": 0}, "on_each_pair's_order": {"agree": 7, "disagree": 2, "too_close_to_tell": 1}}, "rev-vdW-DF2 against r²SCAN+rVV10": {"on_each_member's_sign": {"agree": 5, "disagree": 0}, "on_each_pair's_order": {"agree": 9, "disagree": 0, "too_close_to_tell": 1}, "mean_difference": 0.004, "mean_absolute_difference_as_percent_of_the_mean_size": 2.4, "mean_absolute_difference_in_changes_between_members_as_percent_of_their_mean_size": 17.3}, "ωB97M-V against r²SCAN+rVV10": {"on_each_member's_sign": {"agree": 5, "disagree": 0}, "on_each_pair's_order": {"agree": 9, "disagree": 1}, "mean_difference": -0.006, "mean_absolute_difference_as_percent_of_the_mean_size": 4.3, "mean_absolute_difference_in_changes_between_members_as_percent_of_their_mean_size": 33.1}, "HSE06-D3(BJ) against r²SCAN+rVV10": {"on_each_member's_sign": {"agree": 4, "disagree": 0}, "on_each_pair's_order": {"agree": 6, "disagree": 0}, "mean_difference": 0.165, "mean_absolute_difference_as_percent_of_the_mean_size": 13.9, "mean_absolute_difference_in_changes_between_members_as_percent_of_their_mean_size": 12.5}, "CCSD(T) on a cluster against r²SCAN+rVV10": {"on_each_member's_sign": {"agree": 4, "disagree": 0}, "on_each_pair's_order": {"agree": 6, "disagree": 0}, "mean_difference": 0.04, "mean_absolute_difference_as_percent_of_the_mean_size": 3.8, "mean_absolute_difference_in_changes_between_members_as_percent_of_their_mean_size": 23.8}, "RPBE against r²SCAN+rVV10": {"on_each_member's_sign": {"agree": 4, "disagree": 0}, "on_each_pair's_order": {"agree": 5, "disagree": 1}, "mean_difference": 0.285, "mean_absolute_difference_as_percent_of_the_mean_size": 23.9, "mean_absolute_difference_in_changes_between_members_as_percent_of_their_mean_size": 47.5}}}, {"quantity": "the saddle's energy from the gas, in eV", "methods_and_checks": ["Plane-wave PAW DFT on slabs in the DFT code, with no zero-point terms. A learned potential proposed the structures, r²SCAN+rVV10 converged them, and any other method is a single point on those. This sort of step missed our check against measurements. Against 4 measured apparent activation energies, of silanes with silica's OH and of water with Al–CH₃, with zero-point terms added, r²SCAN+rVV10 was off by 0.27 eV on average (31% of their mean size), and too low in 2. On the same structures the error was 0.26 eV (30%) in HSE06-D3(BJ), 0.28 eV (33%) in rev-vdW-DF2, 0.48 eV (56%) in RPBE. Of 5 differences over 0.3 eV between those cases, r²SCAN+rVV10 had the right sign in 3, and was off by 0.45 eV (55%) on average. One reference was measured in supercritical CO₂, and one is our slope through two measured rates. No barrier of a metal precursor, or on a nitride, was checked. As a rough test of energies, one molecule's ligand exchanges in r²SCAN+rVV10 released this share of a whole cycle's measured heat, which includes the film's condensation: 72% for Al₂O₃. RPBE has no dispersion term, so can put a state that dispersion binds, as it does a large adsorbed molecule, far too high. The methods' agreement is therefore also counted without it. A value “on a cluster” is a hybrid's on the slab, corrected to the named method on a cluster that is cut from it, and so isn't independent of that hybrid's."], "members": [{"member": "HCOOH", "note": "Its own record lists a doubt. Its saddle is very loose, or another motion's.", "r²SCAN+rVV10": 0.08, "CCSD(T) on a cluster": 0.07, "HSE06-D3(BJ)": 0.18, "rev-vdW-DF2": 0.19, "RPBE": 0.75, "ωB97M-V": 0.05}, {"member": "H₂", "note": "Its value was withheld."}, {"member": "H₂O", "note": "Its own record lists a doubt.", "r²SCAN+rVV10": 0.14, "CCSD(T) on a cluster": 0.31, "HSE06-D3(BJ)": 0.29, "rev-vdW-DF2": 0.2, "RPBE": 0.71, "ωB97M-V": 0.27}, {"member": "H₂O₂", "note": "Its value was withheld."}, {"member": "MeOH", "note": "Its own record lists a doubt.", "r²SCAN+rVV10": 0.38, "CCSD(T) on a cluster": 0.47, "HSE06-D3(BJ)": 0.59, "rev-vdW-DF2": 0.48, "RPBE": 1.35, "ωB97M-V": 0.45}, {"member": "N₂H₄", "note": "Its own record lists a doubt.", "r²SCAN+rVV10": 0.41, "CCSD(T) on a cluster": 0.49, "HSE06-D3(BJ)": 0.56, "rev-vdW-DF2": 0.47, "RPBE": 1.21, "ωB97M-V": 0.52}, {"member": "iPrOH", "note": "Its own record lists a doubt.", "r²SCAN+rVV10": 0.45, "CCSD(T) on a cluster": 0.5, "HSE06-D3(BJ)": 0.61, "rev-vdW-DF2": 0.47, "RPBE": 1.48, "ωB97M-V": 0.46}], "agreement": {"margin": 0.03, "all methods but CCSD(T) on a cluster and RPBE": {"on_each_member's_sign": {"agree": 5, "disagree": 0}, "on_each_pair's_order": {"agree": 6, "disagree": 1, "too_close_to_tell": 3}}, "all methods": {"on_each_member's_sign": {"agree": 5, "disagree": 0}, "on_each_pair's_order": {"agree": 6, "disagree": 3, "too_close_to_tell": 1}}, "HSE06-D3(BJ) against r²SCAN+rVV10": {"on_each_member's_sign": {"agree": 5, "disagree": 0}, "on_each_pair's_order": {"agree": 8, "disagree": 0, "too_close_to_tell": 2}, "mean_difference": 0.154, "mean_absolute_difference_as_percent_of_the_mean_size": 52.7, "mean_absolute_difference_in_changes_between_members_as_percent_of_their_mean_size": 22.8}, "rev-vdW-DF2 against r²SCAN+rVV10": {"on_each_member's_sign": {"agree": 5, "disagree": 0}, "on_each_pair's_order": {"agree": 6, "disagree": 0, "too_close_to_tell": 4}, "mean_difference": 0.07, "mean_absolute_difference_as_percent_of_the_mean_size": 24.0, "mean_absolute_difference_in_changes_between_members_as_percent_of_their_mean_size": 21.8}, "ωB97M-V against r²SCAN+rVV10": {"on_each_member's_sign": {"agree": 5, "disagree": 0}, "on_each_pair's_order": {"agree": 7, "disagree": 1, "too_close_to_tell": 2}, "mean_difference": 0.058, "mean_absolute_difference_as_percent_of_the_mean_size": 24.0, "mean_absolute_difference_in_changes_between_members_as_percent_of_their_mean_size": 41.6}, "CCSD(T) on a cluster against r²SCAN+rVV10": {"on_each_member's_sign": {"agree": 5, "disagree": 0}, "on_each_pair's_order": {"agree": 7, "disagree": 0, "too_close_to_tell": 3}, "mean_difference": 0.076, "mean_absolute_difference_as_percent_of_the_mean_size": 27.4, "mean_absolute_difference_in_changes_between_members_as_percent_of_their_mean_size": 39.6}, "RPBE against r²SCAN+rVV10": {"on_each_member's_sign": {"agree": 5, "disagree": 0}, "on_each_pair's_order": {"agree": 8, "disagree": 1, "too_close_to_tell": 1}, "mean_difference": 0.808, "mean_absolute_difference_as_percent_of_the_mean_size": 276.7, "mean_absolute_difference_in_changes_between_members_as_percent_of_their_mean_size": 120.8}}}, {"quantity": "the adsorption energy, in eV", "methods_and_checks": ["Plane-wave PAW DFT on slabs in the DFT code, with no zero-point terms. A learned potential proposed the structures, r²SCAN+rVV10 converged them, and any other method is a single point on those. This sort of step missed our check against measurements. Against 4 measured apparent activation energies, of silanes with silica's OH and of water with Al–CH₃, with zero-point terms added, r²SCAN+rVV10 was off by 0.27 eV on average (31% of their mean size), and too low in 2. On the same structures the error was 0.26 eV (30%) in HSE06-D3(BJ), 0.28 eV (33%) in rev-vdW-DF2, 0.48 eV (56%) in RPBE. Of 5 differences over 0.3 eV between those cases, r²SCAN+rVV10 had the right sign in 3, and was off by 0.45 eV (55%) on average. One reference was measured in supercritical CO₂, and one is our slope through two measured rates. No barrier of a metal precursor, or on a nitride, was checked. As a rough test of energies, one molecule's ligand exchanges in r²SCAN+rVV10 released this share of a whole cycle's measured heat, which includes the film's condensation: 72% for Al₂O₃. RPBE has no dispersion term, so can put a state that dispersion binds, as it does a large adsorbed molecule, far too high. The methods' agreement is therefore also counted without it. A value “on a cluster” is a hybrid's on the slab, corrected to the named method on a cluster that is cut from it, and so isn't independent of that hybrid's."], "members": [{"member": "HCOOH", "note": "Its value was withheld."}, {"member": "H₂", "r²SCAN+rVV10": -0.07, "CCSD(T) on a cluster": -0.08, "HSE06-D3(BJ)": -0.09, "rev-vdW-DF2": -0.07, "RPBE": 0.03, "ωB97M-V": -0.08}, {"member": "H₂O", "note": "Its own record lists a doubt.", "r²SCAN+rVV10": -0.76, "CCSD(T) on a cluster": -0.69, "HSE06-D3(BJ)": -0.75, "rev-vdW-DF2": -0.69, "RPBE": -0.36, "ωB97M-V": -0.69}, {"member": "H₂O₂", "note": "Its own record lists a doubt.", "r²SCAN+rVV10": -0.77, "CCSD(T) on a cluster": -0.69, "HSE06-D3(BJ)": -0.72, "rev-vdW-DF2": -0.7, "RPBE": -0.27, "ωB97M-V": -0.69}, {"member": "MeOH", "note": "Its own record lists a doubt.", "r²SCAN+rVV10": -0.81, "CCSD(T) on a cluster": -0.76, "HSE06-D3(BJ)": -0.8, "rev-vdW-DF2": -0.75, "RPBE": -0.26, "ωB97M-V": -0.75}, {"member": "N₂H₄", "note": "Its own record lists a doubt.", "r²SCAN+rVV10": -0.88, "CCSD(T) on a cluster": -0.8, "HSE06-D3(BJ)": -0.88, "rev-vdW-DF2": -0.84, "RPBE": -0.35, "ωB97M-V": -0.79}, {"member": "iPrOH", "note": "Its own record lists a doubt.", "r²SCAN+rVV10": -0.93, "CCSD(T) on a cluster": -0.91, "HSE06-D3(BJ)": -0.95, "rev-vdW-DF2": -0.87, "RPBE": -0.19, "ωB97M-V": -0.91}], "agreement": {"margin": 0.03, "all methods but CCSD(T) on a cluster and RPBE": {"on_each_member's_sign": {"agree": 6, "disagree": 0}, "on_each_pair's_order": {"agree": 13, "disagree": 0, "too_close_to_tell": 2}}, "all methods": {"on_each_member's_sign": {"agree": 5, "disagree": 0, "too_close_to_tell": 1}, "on_each_pair's_order": {"agree": 7, "disagree": 5, "too_close_to_tell": 3}}, "HSE06-D3(BJ) against r²SCAN+rVV10": {"on_each_member's_sign": {"agree": 6, "disagree": 0}, "on_each_pair's_order": {"agree": 14, "disagree": 0, "too_close_to_tell": 1}, "mean_difference": 0.005, "mean_absolute_difference_as_percent_of_the_mean_size": 2.6, "mean_absolute_difference_in_changes_between_members_as_percent_of_their_mean_size": 9.6}, "rev-vdW-DF2 against r²SCAN+rVV10": {"on_each_member's_sign": {"agree": 6, "disagree": 0}, "on_each_pair's_order": {"agree": 13, "disagree": 0, "too_close_to_tell": 2}, "mean_difference": 0.05, "mean_absolute_difference_as_percent_of_the_mean_size": 7.1, "mean_absolute_difference_in_changes_between_members_as_percent_of_their_mean_size": 9.4}, "ωB97M-V against r²SCAN+rVV10": {"on_each_member's_sign": {"agree": 6, "disagree": 0}, "on_each_pair's_order": {"agree": 14, "disagree": 0, "too_close_to_tell": 1}, "mean_difference": 0.0517, "mean_absolute_difference_as_percent_of_the_mean_size": 7.8, "mean_absolute_difference_in_changes_between_members_as_percent_of_their_mean_size": 14.7}, "CCSD(T) on a cluster against r²SCAN+rVV10": {"on_each_member's_sign": {"agree": 6, "disagree": 0}, "on_each_pair's_order": {"agree": 14, "disagree": 0, "too_close_to_tell": 1}, "mean_difference": 0.0483, "mean_absolute_difference_as_percent_of_the_mean_size": 7.3, "mean_absolute_difference_in_changes_between_members_as_percent_of_their_mean_size": 13.8}, "RPBE against r²SCAN+rVV10": {"on_each_member's_sign": {"agree": 5, "disagree": 0, "too_close_to_tell": 1}, "on_each_pair's_order": {"agree": 7, "disagree": 5, "too_close_to_tell": 3}, "mean_difference": 0.47, "mean_absolute_difference_as_percent_of_the_mean_size": 66.8, "mean_absolute_difference_in_changes_between_members_as_percent_of_their_mean_size": 78.3}}}, {"quantity": "the reaction energy, in eV", "methods_and_checks": ["Plane-wave PAW DFT on slabs in the DFT code, with no zero-point terms. A learned potential proposed the structures, r²SCAN+rVV10 converged them, and any other method is a single point on those. This sort of step missed our check against measurements. Against 4 measured apparent activation energies, of silanes with silica's OH and of water with Al–CH₃, with zero-point terms added, r²SCAN+rVV10 was off by 0.27 eV on average (31% of their mean size), and too low in 2. On the same structures the error was 0.26 eV (30%) in HSE06-D3(BJ), 0.28 eV (33%) in rev-vdW-DF2, 0.48 eV (56%) in RPBE. Of 5 differences over 0.3 eV between those cases, r²SCAN+rVV10 had the right sign in 3, and was off by 0.45 eV (55%) on average. One reference was measured in supercritical CO₂, and one is our slope through two measured rates. No barrier of a metal precursor, or on a nitride, was checked. As a rough test of energies, one molecule's ligand exchanges in r²SCAN+rVV10 released this share of a whole cycle's measured heat, which includes the film's condensation: 72% for Al₂O₃. RPBE has no dispersion term, so can put a state that dispersion binds, as it does a large adsorbed molecule, far too high. The methods' agreement is therefore also counted without it. A value “on a cluster” is a hybrid's on the slab, corrected to the named method on a cluster that is cut from it, and so isn't independent of that hybrid's."], "members": [{"member": "HCOOH", "note": "Its own record lists a doubt.", "r²SCAN+rVV10": -0.46, "CCSD(T) on a cluster": -0.48, "HSE06-D3(BJ)": -0.45, "rev-vdW-DF2": -0.38, "RPBE": -0.57, "ωB97M-V": -0.49}, {"member": "H₂", "r²SCAN+rVV10": 1.0, "CCSD(T) on a cluster": 0.93, "HSE06-D3(BJ)": 0.87, "rev-vdW-DF2": 0.98, "RPBE": 0.31, "ωB97M-V": 0.91}, {"member": "H₂O", "note": "Its own record lists a doubt.", "r²SCAN+rVV10": -0.47, "HSE06-D3(BJ)": -0.43, "rev-vdW-DF2": -0.39, "RPBE": -0.76, "ωB97M-V": -0.47}, {"member": "H₂O₂", "note": "Its own record lists a doubt.", "r²SCAN+rVV10": -0.43, "HSE06-D3(BJ)": -0.35, "rev-vdW-DF2": -0.36, "RPBE": -0.64, "ωB97M-V": -0.4}, {"member": "MeOH", "note": "Its own record lists a doubt.", "r²SCAN+rVV10": -0.42, "HSE06-D3(BJ)": -0.4, "rev-vdW-DF2": -0.38, "RPBE": -0.57, "ωB97M-V": -0.44}, {"member": "N₂H₄", "note": "Its own record lists a doubt.", "r²SCAN+rVV10": -0.11, "HSE06-D3(BJ)": -0.12, "rev-vdW-DF2": -0.07, "RPBE": -0.29, "ωB97M-V": -0.1}, {"member": "iPrOH", "note": "Its own record lists a doubt. In RPBE another of its products lies lower.", "r²SCAN+rVV10": -0.48, "HSE06-D3(BJ)": -0.45, "rev-vdW-DF2": -0.39, "RPBE": -0.41, "ωB97M-V": -0.51}], "agreement": {"margin": 0.03, "all methods but CCSD(T) on a cluster and RPBE": {"on_each_member's_sign": {"agree": 7, "disagree": 0}, "on_each_pair's_order": {"agree": 11, "disagree": 0, "too_close_to_tell": 10}}, "all methods": {"on_each_member's_sign": {"agree": 7, "disagree": 0}, "on_each_pair's_order": {"agree": 11, "disagree": 5, "too_close_to_tell": 5}}, "HSE06-D3(BJ) against r²SCAN+rVV10": {"on_each_member's_sign": {"agree": 7, "disagree": 0}, "on_each_pair's_order": {"agree": 15, "disagree": 0, "too_close_to_tell": 6}, "mean_difference": 0.00571, "mean_absolute_difference_as_percent_of_the_mean_size": 9.5, "mean_absolute_difference_in_changes_between_members_as_percent_of_their_mean_size": 14.4}, "rev-vdW-DF2 against r²SCAN+rVV10": {"on_each_member's_sign": {"agree": 7, "disagree": 0}, "on_each_pair's_order": {"agree": 11, "disagree": 0, "too_close_to_tell": 10}, "mean_difference": 0.0543, "mean_absolute_difference_as_percent_of_the_mean_size": 12.5, "mean_absolute_difference_in_changes_between_members_as_percent_of_their_mean_size": 8.7}, "ωB97M-V against r²SCAN+rVV10": {"on_each_member's_sign": {"agree": 7, "disagree": 0}, "on_each_pair's_order": {"agree": 15, "disagree": 0, "too_close_to_tell": 6}, "mean_difference": -0.0186, "mean_absolute_difference_as_percent_of_the_mean_size": 6.2, "mean_absolute_difference_in_changes_between_members_as_percent_of_their_mean_size": 9.0}, "RPBE against r²SCAN+rVV10": {"on_each_member's_sign": {"agree": 7, "disagree": 0}, "on_each_pair's_order": {"agree": 13, "disagree": 2, "too_close_to_tell": 6}, "mean_difference": -0.223, "mean_absolute_difference_as_percent_of_the_mean_size": 50.4, "mean_absolute_difference_in_changes_between_members_as_percent_of_their_mean_size": 51.9}, "CCSD(T) on a cluster against r²SCAN+rVV10": {"on_each_member's_sign": {"agree": 2, "disagree": 0}, "on_each_pair's_order": {"agree": 1, "disagree": 0}, "mean_difference": -0.045, "mean_absolute_difference_as_percent_of_the_mean_size": 6.2, "mean_absolute_difference_in_changes_between_members_as_percent_of_their_mean_size": 3.4}}}]}